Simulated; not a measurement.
{"formula": "Sr2LaSi6", "space_group": "P6/mmm", "property": "electric field gradients and quadrupole couplings", "method": {"name": "r²SCAN", "program": "dft", "known_error": "In our tests on 74 crystals, 83 quadrupole couplings of various elements lay typically 10% from the measured ones, and within 25% four times in five, though small ones can be far off."}, "notes": ["The gradients are for atoms at rest. Vzz is the tensor's principal value of largest size. A coupling is the size of eQVzz/h, for the isotope's tabulated quadrupole moment Q (Stone, IAEA, INDC(NDS)-0833, 2021)."], "caution": "Some of these results are doubtful; see the notes after them.", "values": {"sites": {"Sr": {"Vzz_1e21_V_per_m2": 0.06, "asymmetry": 0.0, "isotope": "87Sr", "quadrupole_coupling_size_MHz": 0.446, "highest_NQR_line_MHz": 0.074}, "La": {"Vzz_1e21_V_per_m2": -0.93, "asymmetry": 0.0, "Vzz_axis": "along c", "isotope": "139La", "quadrupole_coupling_size_MHz": 4.62, "highest_NQR_line_MHz": 0.99}, "Si": {"Vzz_1e21_V_per_m2": -2.95, "asymmetry": 0.02}}}, "structure": {"cell": {"a": 7.139, "c": 4.569}, "sites": [["Sr", "2c", "1/3", "2/3", 0], ["La", "1a", 0, 0, 0], ["Si", "6k", 0.3315, 0, 0.5]], "relaxed_in": "r²SCAN", "starting_structure": "a calculated one from the Alexandria database"}, "ground_state": {"method": "r²SCAN", "program": "dft", "energy_above_hull_meV_per_atom": 62, "magnetic_order": "none"}, "notes_on_the_results": {"notes": ["At La, a coarser mesh of k-points changes the gradient by 12%.", "At Sr and Si, a coarser mesh of k-points may change the gradient by up to a quarter, or by 0.04 × 10²¹ V/m² where it is small."]}, "run_times": {"this_property": ["r²SCAN single point with electric field gradients (9 atoms, 2,592 k-points): 12 s on 16 vCPUs (AMD EPYC).", "r²SCAN single point with electric field gradients (9 atoms, 1,134 k-points): 17 s on 4 vCPUs (AMD EPYC).", "Together these used 4.3 vCPU-minutes."]}}